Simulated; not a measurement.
{"step": "COOH* → CO* + OH*", "face": "Pt(111)", "about": "Part of a network of reactions for the thermal atomic layer deposition of Pt on itself. The slab was cut from the crystal at rev-vdW-DF2's lattice (a = 3.954 Å), and is 6.8 Å thick, with its lowest 50% of atoms held. In rev-vdW-DF2's tests of this slab with Cl, CO and an adatom, a finer k-mesh than the energies' moved an energy of adsorption by up to 0.02 eV (1.5%), a wider cell (where the site was the same) by 0.03 eV (1.7%), and more held layers by 0.04 eV (2.7%), where the percentages are of those energies' mean size.", "method": "Plane-wave PAW DFT in our DFT code. rev-vdW-DF2 made the structures and vibrations, from starts that learned potentials proposed, and r²SCAN+rVV10, optB88-vdW and RPBE are single points on those structures. optB88-vdW is close kin to rev-vdW-DF2, so their agreement shows little, and RPBE has no dispersion, so it binds large fragments too weakly. A star marks what is adsorbed. Each fragment is alone in its cell on a clean face, where a film that grows is crowded and rough. Energies are electronic, with no zero-point energy unless they say so. The slab is Pt76, with its lowest 38 atoms held, in a cell of 1.29 nm² by 22.5 Å, with a dipole correction. Its k-mesh is 2×2 shifted for structures and 3×3 shifted for energies, which are extrapolated from a Gaussian smearing of 0.2 eV. Each energy had a search for lower electronic states. rev-vdW-DF2's also tested for a magnet, and the other methods have spin only where it found one. Wavenumbers are with the slab held still, so by the reduced mass the stretch of a bond to one of its atoms is too low, by up to about half where that atom is much the lighter. Reactants and products are each at their lowest found, and apart, from runs that aren't among those timed here. Atoms count as bonded within 1.22 times the sum of their covalent radii plus 0.1 Å, and hollows of different stacking aren't told apart.", "search": "The learned potential PET-MAD began 18 scans and 40 guesses with the bonds half made, and refined the lowest, which it also tried at 24 other places. Another learned potential climbed from 32 copies of the lowest tops. DFT tried 2 of the lowest paths, and a lower one may exist. Moves between sites and conformers are taken to be faster than the step. One calculator jumped between all these structures, which is the likely cause of any warning on its trajectory's energy.", "known_errors": ["Against 15 barriers of small molecules on Ru, Rh, Ir and NiAl, derived from measurements (three are those of functionals that match molecular beams, one of them RPBE), the mean absolute error was 0.41 eV (46% of the mean size) in rev-vdW-DF2, 0.50 (55%) in r²SCAN+rVV10, 0.35 (39%) in optB88-vdW and 0.16 (18%) in RPBE. On average rev-vdW-DF2 put the 7 from the gas 0.56 eV (77%) too low, the 5 splittings on the surface 0.29 eV (31%) too low and the 3 recombinations 0.28 eV (22%) too high. In rev-vdW-DF2, 29 differences between them of over 0.2 eV (0.87 on average) were 58% off, and 86% had the right sign. So rev-vdW-DF2 missed our pass mark (0.2 eV and 25%, with differences under 50% off and 85% right in sign). RPBE met it. Trends between faces are barely tested. No measured case had a halogen, a precursor or a large ligand, or was on Mo or a silicide.", "A random 162 steps were searched again on PET-MAD alone, about three times as hard and from another seed. In rev-vdW-DF2 its top was over 0.1 eV lower (about 14% of a typical barrier) in 24, and that much higher in 11. Only 10 of the lower ones were converged saddles that lead to the products, and those were at most 0.5 eV lower.", "As a test of the program alone, VASP made r²SCAN+rVV10 single points on the same structures for 1099 steps of smaller fragments without spin. Its barriers differed from our DFT code's by a mean 0.004 eV (0.6% of their mean size), and by at most 0.03."], "outcome": "The top is a saddle that was converged on DFT's forces, with a negative curvature along its mode. DFT relaxations from its two sides gave the structures before and after it. Those could stop at 0.05 eV/Å, so either may be a shelf and no true minimum.", "top_above_the_reactants_eV": {"rev-vdW-DF2": 0.58, "r²SCAN+rVV10": 0.63, "optB88-vdW": 0.54, "RPBE": 0.57, "range": "0.09 eV, 16% of their mean size (0.09 eV without RPBE)"}, "reaction_energy_eV": {"rev-vdW-DF2": 0.13, "r²SCAN+rVV10": 0.07, "optB88-vdW": 0.14, "RPBE": 0.21, "range": "0.14 eV, 102% of their mean size (0.07 eV without RPBE)", "signs": "agree"}, "rates": {"about": "By transition-state theory, at kT/h over the highest in free energy of the top and the two sides, with no tunnelling, diffusion or count of equivalent paths. Where two fragments meet, a constant is per site, and is to be multiplied by both coverages. The adsorbate's atoms vibrate harmonically on a rigid slab, with imaginary modes and those under 50 cm⁻¹ raised to that, which understates the entropy of what is loosely bound.", "°C": [200, 300, 400], "forward": {"rev-vdW-DF2_zero_point_change_to_the_top_eV": -0.07, "rev-vdW-DF2_prefactor_over_the_top_at_300_°C_per_s": "1.2e+13", "log10_rate_constant_per_s": {"rev-vdW-DF2": [7.6, 8.6, 9.3], "r²SCAN+rVV10": [7.1, 8.2, 9.0], "optB88-vdW": [8.0, 8.9, 9.6], "RPBE": [7.7, 8.7, 9.5], "range": [0.9, 0.7, 0.6], "range_without_RPBE": [0.9, 0.7, 0.6]}}, "backward": {"rev-vdW-DF2_zero_point_change_to_the_top_eV": 0.01, "rev-vdW-DF2_prefactor_over_the_top_at_300_°C_per_s": "1.2e+13", "log10_rate_constant_per_s": {"rev-vdW-DF2": [8.1, 9.0, 9.6], "r²SCAN+rVV10": [7.0, 8.1, 8.8], "optB88-vdW": [8.6, 9.4, 10.0], "RPBE": [9.2, 9.9, 10.3], "range": [2.2, 1.8, 1.5], "range_without_RPBE": [1.6, 1.3, 1.2]}}}, "in_rev-vdW-DF2": {"apart": {"COOH*": "O to 1 Pt; C to 1 Pt", "CO*": "C to 3 Pt", "OH*": "O to 2 Pt"}, "along_the_path": {"before": {"eV_against_the_top_on_the_structures_mesh": -0.45, "parting_C2–O3_Å": 1.36, "bonded": "C to 1 Pt"}, "top": {"eV_against_the_top_on_the_structures_mesh": 0.0, "parting_C2–O3_Å": 1.86, "bonded": "C to 1 Pt; O to 1 Pt"}, "after": {"eV_against_the_top_on_the_structures_mesh": -0.29, "parting_C2–O3_Å": 2.93, "bonded": "C to 1 Pt; O to 1 Pt"}}, "at_the_top": {"bonds_to_the_slab_Å": {"C2–Pt(s)": [1.93], "O3–Pt(s)": [2.09]}, "own_bonds_Å": {"O1–C2": 1.16, "O3–H4": 0.98}, "bader_charge_e": -0.25, "bader_charges_e": {"O1": -1.09, "C2": 1.16, "O3": -0.88, "H4": 0.55}, "work_function_eV": {"clean": 5.95, "with_it": 5.92}, "d_band_centre_of_the_bonded_atoms_when_clean_eV": -2.18, "largest_move_of_a_slab_atom_Å": 0.15, "wavenumbers_cm-1": "251i 49 123 150 315 387 417 547 615 883 1926 3565", "structure_Å": "O1 0.00 0.00 3.11; C2 -0.17 0.38 2.02; O3 -0.52 2.20 2.05; H4 0.27 2.60 2.49; Pt(s) -0.24 -0.04 0.14; Pt(s) -0.59 2.82 0.06"}}, "run_times": ["a search for a fragment's poses with the learned potential PET-MAD (80 atoms): 508 s on 16 vCPUs (AMD EPYC).", "a search for a step's saddles with the learned potential PET-MAD (80 atoms): 1,432 s on 16 vCPUs (Intel Xeon).", "rev-vdW-DF2 search for a saddle and its ends in our DFT code, with the learned potential PET-MAD choosing the steps (80 atoms): 734 s on 16 vCPUs (AMD EPYC).", "rev-vdW-DF2 relaxation of a slab in our DFT code (76 atoms): 85 s on 16 vCPUs (Intel Xeon).", "rev-vdW-DF2 single point on a slab in our DFT code, with a search for lower electronic states, 3 runs (76 to 80 atoms): 46 to 641 s each on 16 vCPUs (AMD EPYC, Intel Xeon).", "r²SCAN+rVV10 single point on a slab in our DFT code, with a search for lower electronic states, 2 runs (76 to 80 atoms): 208 to 391 s each on 16 vCPUs (AMD EPYC, Intel Xeon).", "optB88-vdW single point on a slab in our DFT code, with a search for lower electronic states, 2 runs (76 to 80 atoms): 71 to 252 s each on 16 vCPUs (AMD EPYC, Intel Xeon).", "RPBE single point on a slab in our DFT code, with a search for lower electronic states, 2 runs (76 to 80 atoms): 78 to 134 s each on 16 vCPUs (AMD EPYC, Intel Xeon).", "searches for saddles and their ends with a learned potential, and not DFT (80 atoms): 20 s on one shared H100.", "rev-vdW-DF2 force constants of an adsorbate by finite differences in our DFT code (80 atoms): 832 s on 16 vCPUs (Intel Xeon)."]}